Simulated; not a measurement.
{"formula": "Cs3Cd2SnCl9", "space_group": "P-3m1", "property": "refractive index and optical absorption", "method": {"name": "r²SCAN+rVV10 by independent particles, moved to HSE06's gap, without excitons, local fields, phonons or spin–orbit coupling", "program": "dft", "known_error": "In our tests on 54 crystals with direct gaps over 1.2 eV, it missed the refractive index measured below the gap by 3% on average, while Abbe numbers were about a quarter too high, and absorption near the edge was often only half the measured."}, "notes": ["The onsets share the error of HSE06's gap. In our tests on 31 oxides and halides of Zn, Cd, Ga, In, Ge, Sn or Sb, HSE06's gap was nearly always narrower than the measured one, by 0.55 eV on average.", "The remaining notes are on the crystal's structure and ground state.", "The gap of a halide in r²SCAN+rVV10 is typically 25 to 35% too narrow, by our tests."], "caution": "Some of these results are doubtful; see the notes after them.", "values": {"refractive_index_at_long_wavelengths": 1.9, "electronic_permittivity": 3.63, "refractive_index_at_589_nm": 1.99, "refractive_index_at_589_nm_by_polarisation": {"across c": 1.99, "along c": 2.0}, "birefringence_at_long_wavelengths": 0.007, "birefringence_at_589_nm": 0.008, "abbe_number": null, "onset_of_direct_absorption_at_1_per_μm_eV": 3.38, "onset_above_band_gap_eV": 1.09, "onset_of_direct_absorption_at_10_per_μm_eV": 3.41, "direct_absorption_at_589_nm_per_μm": 0, "efficiency_of_an_ideal_solar_cell_0.5_μm_thick_by_direct_absorption_percent": 1.1}, "structure": {"cell": {"a": 7.512, "c": 9.222}, "sites": [["Cs", "1a", 0, 0, 0], ["Cs", "2d", "1/3", "2/3", 0.331], ["Cd", "2d", "1/3", "2/3", 0.8415], ["Sn", "1b", 0, 0, 0.5], ["Cl", "3e", 0.5, 0, 0], ["Cl", "6i", 0.1717, 0.8283, 0.6747]], "relaxed_in": "r²SCAN+rVV10", "starting_structure": "a calculated one from the Alexandria database"}, "ground_state": {"method": "r²SCAN+rVV10", "program": "dft", "energy_above_hull_meV_per_atom": 6, "magnetic_order": "none"}, "notes_on_the_results": {"notes": ["Every transition is moved up by 0.54 eV, which makes the least direct gap 3.38 eV, as in HSE06. The band gap in HSE06 is 2.29 eV, and without phonons nothing is absorbed between the two.", "The transition across r²SCAN+rVV10's least direct gap, at M, is allowed: its Kane energy 2|p|²/m is 3.54 eV, as a mean over polarisations (5.3 across c and 0.12 along c).", "The polarisations' onsets lie close together: their spread, from where one reaches 1 per μm to where all do, is 0.02 eV.", "Up to 10 eV, the mean ε₂, smoothed by 0.1 eV, has peaks of 4.5 at 3.6 eV, 2.5 at 5.4 eV, 2.8 at 6.9 eV and 3.8 at 9.1 eV.", "The mean index rises by 0.0846 from 656 to 486 nm, for an Abbe number of 11.7, which doesn't count, since with phonons the crystal would absorb some of that light across its indirect gap.", "Sunlight (AM1.5G) offers 9.2 mA/cm² above the band gap of 2.29 eV, of which a film 500 nm thick on a mirror, with no reflection at its front, absorbs 0.6 by direct transitions. With only the radiative loss of a perfect absorber with that gap, a film's efficiency would be 1.1%. With so indirect a gap a real film also absorbs with a phonon's help, as silicon does, and could be far more efficient."]}, "run_times": {"this_property": ["HSE06 single point with band energies (15 atoms, 18 k-points, bands at 2 k-points): 42 s on 16 vCPUs (Intel Xeon).", "r²SCAN+rVV10 single point with independent-particle optics (15 atoms, 36 k-points, 151 bands, k·p interpolation between the k-points): 65 s on 4 vCPUs (Intel Xeon).", "r²SCAN+rVV10 single point with independent-particle optics (15 atoms, 36 k-points, 1 k-point for the optics, 34 empty bands): 41 s on 4 vCPUs (Intel Xeon).", "Together these used 18 vCPU-minutes."]}}